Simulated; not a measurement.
{"material": "amorphous SiO₂/largely crystalline HfO₂ with an oxide layer of 75% Ta and 25% In", "family": "dipole layers between amorphous silica and largely crystalline hafnia", "design": {"dopant": "In", "codopant": "Ta", "share": 75}, "added_cations_1e14_per_cm2": {"In": 1.81, "Ta": 5.44}, "method": "Learned potentials made this structure. NEP89 quenched the two films, and PET-MAD relaxed them, and then, with every mass set to 25 u, melted the middle of the stack at 5000 K, held it at 3200 K for 4.5 ps, cooled it to 1400 K in 9 ps and then to 100 K, and relaxed it. r²SCAN at 500 eV (PAW, Γ point, dipole correction) then relaxed it for up to 12 steps, towards 0.12 eV/Å. Atoms tagged 0 stayed where the potentials put them, and those tagged 2 moved as one body. The undoped stacks' and crystalline oxides' values were calculated beforehand in the DFT code, with the same PAW files. A threshold shift is the vacuum step of a blank, which is the same stack with a layer of HfO₂, less this stack's.", "check_against_measurements": "This method missed its check: for six elements, differences between mean shifts were 0.32 V off, where 0.25 was allowed and predicting no change gives 0.44. That supports a large change's direction, and not its size. The other quantities are unchecked. No measured shift was compared for In.", "limits": "There is no silicon channel, gate metal or fixed charge, and the layer was put at the interface by hand. The potentials have no explicit long-range electrostatics. PET-MAD's energies favour large dipoles more than r²SCAN's do, so it probably exaggerates differences between layers. The slab's free faces can set its gap. The melt's height is fixed by an assumed volume for each oxide, which the added thickness mostly repeats.", "note": "This is one small glass. Its step scatters from glass to glass by 0.6 to 1.2 V, depending on the layer, so only the mean of many is a prediction. A state's shares are as the DFT code divides it among the atoms, and another division would give other shares.", "zero_of_the_shifts": "The blank only adds HfO₂ to HfO₂, which should shift nothing, yet its vacuum step lies 0.26 ± 0.05 V from that of the stack with no layer, for an unknown cause. So the zero of these shifts is unsure by about that much, and those from the blank were mostly more negative than the measured ones. This layer's mean shift is negative from the blank and positive from the stack with no layer, so the calculation doesn't show which way it moves a threshold.", "threshold_shift_of_all_cells_V": {"mean": -0.148, "standard_error": 0.063, "cells": 125, "mean_from_the_stack_with_no_layer": 0.108}, "r2SCAN": {"vacuum_step_hafnia_less_silica_eV": -1.116, "slab_gap_eV": 2.496, "highest_filled_state_shares": {"Si": 0.0, "O": 0.94, "Hf": 0.05, "Ta": 0.01, "In": 0.01}, "lowest_empty_state_shares": {"Si": 0.02, "O": 0.49, "Hf": 0.03, "Ta": 0.03, "In": 0.43}, "threshold_shift_V": -0.424, "largest_force_left_eV_per_angstrom": 0.159, "dopants": {"In": {"effective_coordination_number": 3.72, "oxygen_bond_angstrom": 2.068, "share_of_its_oxygens_on_Si": 0.25, "share_of_its_oxygens_on_Hf": 0.88}, "Ta": {"effective_coordination_number": 5.34, "oxygen_bond_angstrom": 1.968, "share_of_its_oxygens_on_Si": 0.16, "share_of_its_oxygens_on_Hf": 0.81}}, "Si_O_Si_bridges": 42, "oxygens_on_one_Si": 12, "O_O_bonds": 0}, "structure_from_the_learned_potentials": {"cell_angstrom": [10.5, 10.5, 30.0], "elements": "Si O Si O O O O Si Si Si O Si Si O O O O O Si O O O Si Si O O Si O O Si Si O Si O O O O O Si O O Si O O O O O Si Si O O O O Si Si O O O O O O Si Si O O O O Si O Si O O O Hf Hf O Hf Hf O Hf Hf O O O O O O O O O Hf Hf Hf O O O O O O O Hf Hf Hf Hf O O O O Hf O O O Hf O O Hf O O O O O Hf O O O O O Hf O O O O Hf O Hf Hf Hf Hf O O O O O Hf O Ta Ta O O Ta O O O O Ta O O In O In O O O Ta O O Ta O O O", "tags": "11111001000011011001110101010110000100111000010100101100000111001011101122211121121121111122211112121112121211111212221211212212111211111211122111111111111111111111111111", "positions_angstrom": [[6.439, 6.862, 9.712], [1.303, 7.112, 13.237], [0.071, 5.204, 9.719], [2.6, 2.98, 11.41], [7.195, 0.339, 9.864], [4.228, 0.771, 6.087], [3.615, 0.023, 8.442], [0.042, 7.051, 12.227], [8.544, 1.323, 6.203], [1.654, 8.799, 6.708], [7.317, 7.693, 6.184], [6.32, 3.353, 6.239], [5.247, 3.367, 13.73], [6.96, 3.155, 10.231], [10.498, 6.438, 8.628], [6.846, 5.776, 10.825], [9.123, 4.532, 10.0], [3.289, 8.769, 6.538], [4.272, 9.977, 7.057], [6.858, 8.299, 10.236], [7.947, 3.277, 16.879], [7.227, 6.022, 15.992], [1.027, 1.058, 5.919], [5.637, 2.947, 9.303], [3.034, 5.487, 8.104], [4.622, 1.885, 10.058], [7.544, 6.204, 6.827], [0.058, 8.577, 11.595], [8.376, 9.32, 8.068], [5.122, 0.497, 13.029], [7.745, 4.422, 10.866], [3.107, 3.1, 7.213], [0.102, 6.146, 7.049], [7.594, 2.522, 5.655], [7.888, 10.376, 5.787], [2.082, 1.358, 20.179], [9.104, 5.886, 6.52], [1.35, 9.315, 8.249], [3.274, 1.596, 10.969], [9.773, 0.072, 10.029], [0.461, 5.861, 11.175], [2.081, 4.222, 7.749], [1.308, 1.248, 7.524], [0.946, 4.78, 6.741], [2.177, 1.953, 5.14], [10.481, 4.072, 17.222], [8.712, 1.345, 7.848], [6.93, 9.694, 10.992], [7.343, 9.203, 6.788], [6.665, 4.953, 6.247], [5.846, 1.964, 13.099], [1.139, 9.95, 5.66], [5.66, 9.995, 11.88], [3.94, 5.678, 9.406], [8.544, 0.18, 8.972], [5.803, 9.532, 7.179], [6.145, 2.661, 7.718], [0.892, 7.412, 6.399], [7.179, 6.339, 8.406], [8.002, 4.312, 12.473], [1.145, 4.084, 9.149], [9.727, 9.968, 11.542], [2.012, 0.276, 8.636], [4.918, 3.121, 5.402], [3.066, 5.879, 10.722], [10.025, 1.533, 5.558], [2.066, 0.819, 10.16], [9.991, 0.907, 14.214], [4.867, 4.355, 9.379], [3.613, 2.255, 5.913], [4.883, 6.979, 9.316], [8.208, 9.656, 11.976], [2.174, 9.574, 23.011], [9.18, 7.902, 24.141], [0.441, 5.466, 22.533], [0.458, 3.501, 21.594], [9.178, 2.582, 21.945], [8.97, 7.705, 20.355], [9.189, 4.476, 23.038], [2.758, 4.694, 12.242], [6.3, 4.284, 16.786], [7.43, 6.657, 24.269], [9.003, 9.593, 19.344], [7.442, 0.97, 21.731], [5.678, 1.51, 23.715], [1.98, 4.414, 19.125], [7.477, 6.316, 20.726], [0.102, 1.086, 17.883], [9.638, 6.861, 18.421], [4.024, 1.023, 21.721], [3.921, 0.174, 23.548], [7.422, 0.174, 23.56], [5.677, 7.91, 24.134], [1.576, 8.585, 16.269], [3.948, 3.544, 21.233], [1.772, 5.613, 15.995], [3.464, 0.475, 16.693], [3.932, 9.096, 24.851], [7.32, 8.971, 20.955], [9.18, 1.506, 23.731], [1.566, 0.091, 16.9], [6.971, 0.548, 16.063], [5.734, 7.801, 20.333], [3.941, 5.469, 22.531], [4.096, 4.267, 17.012], [2.179, 1.51, 23.713], [5.831, 1.654, 20.044], [2.169, 7.003, 22.334], [9.198, 2.556, 18.159], [9.12, 6.754, 12.933], [3.808, 8.874, 20.436], [2.175, 6.952, 18.413], [2.143, 2.491, 21.884], [5.691, 4.483, 23.028], [5.705, 9.87, 19.211], [0.42, 0.172, 23.558], [5.671, 7.002, 22.329], [3.93, 6.655, 24.272], [4.638, 4.449, 12.704], [0.426, 9.092, 24.86], [5.694, 2.118, 16.33], [5.521, 8.028, 15.071], [7.42, 9.095, 24.86], [4.008, 6.111, 20.459], [2.19, 4.48, 23.03], [0.431, 6.651, 24.278], [7.436, 3.53, 21.537], [7.445, 5.466, 22.531], [0.276, 0.978, 21.756], [9.514, 4.091, 19.499], [7.685, 0.835, 17.908], [5.679, 9.575, 22.999], [4.027, 0.58, 19.72], [0.425, 6.178, 20.558], [4.048, 4.3, 19.188], [0.329, 0.158, 19.847], [5.745, 2.548, 21.929], [2.176, 7.906, 24.14], [4.618, 7.021, 16.646], [9.45, 5.019, 14.898], [0.46, 8.767, 20.689], [9.183, 6.999, 22.333], [9.174, 9.57, 23.014], [2.173, 7.772, 20.32], [10.237, 0.539, 12.642], [7.341, 0.175, 19.837], [7.89, 5.581, 13.928], [1.864, 9.779, 18.71], [5.433, 10.206, 14.45], [2.717, 7.051, 16.595], [6.959, 8.984, 16.199], [6.543, 6.984, 13.752], [3.836, 2.286, 18.524], [3.615, 0.763, 12.382], [3.694, 2.429, 16.486], [1.81, 2.513, 16.152], [3.529, 8.015, 14.681], [1.746, 8.846, 14.123], [6.788, 7.552, 18.752], [8.027, 7.427, 17.237], [6.399, 4.176, 14.56], [5.95, 4.575, 18.706], [10.229, 2.45, 14.541], [0.559, 4.006, 15.273], [9.037, 1.593, 19.984], [1.467, 4.411, 13.722], [0.319, 5.198, 18.808], [0.726, 0.008, 14.886], [3.969, 2.886, 14.608], [8.553, 0.558, 14.874]]}, "structure_after_r2SCAN": {"cell_angstrom": [10.5, 10.5, 30.0], "elements": "Si O Si O O O O Si Si Si O Si Si O O O O O Si O O O Si Si O O Si O O Si Si O Si O O O O O Si O O Si O O O O O Si Si O O O O Si Si O O O O O O Si Si O O O O Si O Si O O O Hf Hf O Hf Hf O Hf Hf O O O O O O O O O Hf Hf Hf O O O O O O O Hf Hf Hf Hf O O O O Hf O O O Hf O O Hf O O O O O Hf O O O O O Hf O O O O Hf O Hf Hf Hf Hf O O O O O Hf O Ta Ta O O Ta O O O O Ta O O In O In O O O Ta O O Ta O O O", "tags": "11111001000011011001110101010110000100111000010100101100000111001011101122211121121121111122211112121112121211111212221211212212111211111211122111111111111111111111111111", "positions_angstrom": [[6.483, 6.831, 9.742], [1.292, 7.165, 13.162], [0.076, 5.176, 9.704], [2.65, 2.942, 11.499], [7.18, 0.317, 9.826], [4.228, 0.771, 6.087], [3.615, 0.023, 8.442], [0.044, 7.009, 12.167], [8.544, 1.323, 6.203], [1.654, 8.799, 6.708], [7.317, 7.693, 6.184], [6.32, 3.353, 6.239], [5.62, 3.136, 13.66], [6.974, 3.129, 10.238], [10.498, 6.438, 8.628], [6.89, 5.733, 10.842], [9.122, 4.494, 9.916], [3.289, 8.769, 6.538], [4.272, 9.977, 7.057], [7.035, 8.232, 10.244], [8.464, 2.589, 16.685], [7.852, 5.545, 16.127], [1.027, 1.058, 5.919], [5.658, 2.945, 9.301], [3.034, 5.487, 8.104], [4.623, 1.896, 10.04], [7.544, 6.204, 6.827], [-0.105, 8.415, 11.356], [8.376, 9.32, 8.068], [5.181, 0.33, 12.908], [7.796, 4.383, 10.858], [3.107, 3.1, 7.213], [0.102, 6.146, 7.049], [7.594, 2.522, 5.655], [7.888, 10.376, 5.787], [2.689, 1.197, 20.238], [9.104, 5.886, 6.52], [1.35, 9.315, 8.249], [3.297, 1.573, 10.967], [9.777, 0.086, 10.015], [0.444, 5.791, 11.163], [2.081, 4.222, 7.749], [1.308, 1.248, 7.524], [0.946, 4.78, 6.741], [2.177, 1.953, 5.14], [10.8, 3.798, 17.154], [8.712, 1.345, 7.848], [6.978, 9.655, 10.945], [7.343, 9.203, 6.788], [6.665, 4.953, 6.247], [6.078, 1.697, 13.013], [1.139, 9.95, 5.66], [5.61, 9.845, 11.701], [3.959, 5.667, 9.413], [8.544, 0.18, 8.972], [5.803, 9.532, 7.179], [6.145, 2.661, 7.718], [0.892, 7.412, 6.399], [7.179, 6.339, 8.406], [8.151, 4.244, 12.438], [1.163, 4.063, 9.141], [9.754, 9.884, 11.489], [2.012, 0.276, 8.636], [4.918, 3.121, 5.402], [3.147, 5.776, 10.791], [10.025, 1.533, 5.558], [2.073, 0.831, 10.154], [10.448, 0.773, 14.133], [4.904, 4.362, 9.342], [3.613, 2.255, 5.913], [4.91, 6.976, 9.397], [8.217, 9.764, 11.985], [2.804, 9.252, 23.04], [9.81, 7.58, 24.171], [1.07, 5.144, 22.562], [1.088, 3.212, 21.625], [9.825, 2.276, 21.995], [9.683, 7.406, 20.408], [9.819, 4.154, 23.068], [3.14, 4.583, 12.335], [6.882, 3.836, 16.773], [8.06, 6.335, 24.298], [9.659, 9.348, 19.447], [8.047, 0.634, 21.764], [6.308, 1.188, 23.745], [2.589, 4.268, 18.925], [8.138, 6.053, 20.716], [0.595, 0.922, 17.929], [9.978, 6.654, 18.442], [4.601, 0.711, 21.758], [4.551, -0.148, 23.578], [8.052, -0.148, 23.589], [6.307, 7.588, 24.164], [1.896, 8.519, 16.291], [4.574, 3.254, 21.246], [1.887, 5.47, 16.38], [3.922, 0.316, 16.409], [4.562, 8.774, 24.881], [7.946, 8.596, 20.889], [9.81, 1.184, 23.761], [2.043, 0.046, 16.826], [7.625, 0.502, 16.241], [6.259, 7.521, 20.36], [4.57, 5.147, 22.561], [4.73, 4.064, 17.005], [2.809, 1.188, 23.743], [6.391, 1.324, 20.079], [2.799, 6.681, 22.364], [9.707, 2.333, 18.248], [9.177, 6.7, 12.988], [4.354, 8.617, 20.475], [2.535, 6.893, 18.459], [2.786, 2.214, 21.967], [6.32, 4.161, 23.058], [6.308, 9.529, 19.279], [1.049, -0.15, 23.588], [6.3, 6.68, 22.358], [4.56, 6.333, 24.301], [5.037, 4.195, 12.585], [1.056, 8.77, 24.889], [6.128, 1.824, 16.263], [5.686, 8.071, 15.088], [8.049, 8.773, 24.889], [4.557, 5.798, 20.489], [2.819, 4.158, 23.059], [1.06, 6.329, 24.307], [8.065, 3.202, 21.588], [8.075, 5.144, 22.56], [0.909, 0.67, 21.796], [10.202, 3.91, 19.448], [8.271, 0.542, 18.078], [6.309, 9.253, 23.029], [4.526, 0.268, 19.735], [1.027, 5.91, 20.522], [4.673, 3.976, 19.155], [0.976, -0.051, 19.854], [6.361, 2.22, 21.943], [2.806, 7.584, 24.169], [4.85, 7.142, 16.711], [9.87, 4.802, 14.72], [1.193, 8.553, 20.658], [9.813, 6.677, 22.363], [9.804, 9.248, 23.043], [2.801, 7.401, 20.417], [10.521, 0.283, 12.585], [7.93, -0.147, 19.919], [8.157, 5.407, 14.006], [2.615, 9.856, 18.628], [5.382, 9.926, 14.236], [2.98, 6.982, 16.619], [7.272, 8.898, 16.236], [6.758, 6.768, 14.093], [4.367, 1.992, 18.464], [3.676, 0.711, 12.34], [4.132, 2.24, 16.439], [2.234, 2.334, 16.198], [3.698, 7.628, 14.602], [2.077, 8.727, 14.076], [6.669, 6.89, 18.628], [8.177, 7.181, 17.369], [6.765, 3.901, 14.547], [6.611, 3.968, 18.712], [10.775, 2.331, 14.311], [0.918, 3.852, 15.268], [9.673, 1.363, 20.066], [2.114, 4.52, 14.012], [0.934, 5.052, 18.614], [1.22, -0.048, 14.801], [4.349, 2.749, 14.585], [9.085, 0.396, 14.902]]}, "run_times": ["melt and quench of 2 cells with the learned potential PET-MAD, 64 runs (170 atoms): 2,376 to 5,275 s each on 4 vCPUs (AMD EPYC, Intel Xeon).", "r²SCAN relaxation, 128 runs (170 atoms): 103 to 959 s each on 16 vCPUs (AMD EPYC, Intel Xeon).", "HSE06 single point, 4 runs (170 atoms): 453 to 756 s each on 16 vCPUs (AMD EPYC, Intel Xeon)."]}